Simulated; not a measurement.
{"formula": "LaOS", "space_group": "Cmce", "property": "point defect", "of": {"defect": "F on O's site"}, "method": {"name": "HSE06 supercell at one k-point, with the atoms held where r²SCAN left them after a search in PBEsol, and corrected for its size", "program": "VASP 6.6.1, with our DFT code for the band gap and the permittivities, and pydefect 0.10.1 for the correction", "known_error": "Twenty donors' levels were 0.13 eV from measured ones on average, but the eight deeper than 0.1 eV were 0.3 off and the worst 1.2."}, "notes": ["Charges from +1 to −1 were calculated, in a supercell of 72 atoms whose images lie 11.9 Å apart. There, at one mean-value k-point, away from Γ, VASP relaxed nine defect structures with PBEsol, and then, with r²SCAN, the best at each charge that the defect held. A relaxation stops, often at its first step in the second functional, once it is predicted to gain under 4 meV more in the first or 8 meV in the second, and that gain is counted. One that runs out of steps may have up to 50 meV left. The size correction (after Kumagai and Oba) uses a static permittivity of 12.6 to 16.8 by axis.", "Only the nearest neighbours are listed, so longer bonds may be left out.", "The remaining notes are on the crystal's structure and ground state.", "The gap in r²SCAN is typically 20 to 30% too narrow, by our tests."], "caution": "Some of these results are doubtful; see the notes after them.", "structure": {"cell": {"a": 13.271, "b": 5.95, "c": 5.945}, "sites": [["La", "8d", 0.1612, 0, 0], ["O", "8e", 0.25, 0.2442, 0.25], ["S", "8f", 0, 0.1247, 0.625]], "relaxed_in": "r²SCAN", "starting_structure": "a measured one from the Crystallography Open Database"}, "values": {"host_band_gap_eV": 2.5, "stable_charges": null, "transition_levels": [{"charges": "+1/-1", "above_valence_band_eV": null, "below_conduction_band_eV": null}]}, "ground_state": {"method": "r²SCAN", "program": "our DFT code", "energy_above_hull_meV_per_atom": 0, "magnetic_order": "none"}, "notes_on_the_results": {"notes": ["VASP then ran HSE06 on three of the defect's structures and on the perfect cell, with the atoms held. Those are the states that were stable in r²SCAN or might become so, and the hybrid hasn't tested any other charge. The valence-band top is the perfect cell's highest level, moved by r²SCAN's step from its k-point to the true top, and the gap of 2.5 eV is HSE06's by our DFT code.", "The study in r²SCAN has these doubts. At a charge of −1, but for the move of the conduction-band bottom to HSE06's, electrons are bound hardly more deeply than in the perfect crystal, if at all, and may lie on the host. So that charge isn't counted. Whether a charge more negative than +1 is stable isn't known, since that turns on an energy that this method can't give. The hybrid ran only on its structures, so a level beside a charge of −1 isn't settled here either.", "As the Fermi level rises through the gap, the defect's charge seems to go from +1 to −1. (+1/−1) isn't settled, and came out 1.53 eV above the valence-band top and 0.96 eV below the conduction-band bottom. It takes more than one electron at once (negative U), and there the charge 0 lies 0.25 eV higher.", "Counting from the valence-band top, the study from r²SCAN's energies, in the same gap, has (+1/−1) at 1.46 eV. Not all of that study's levels are settled.", "At a charge of +1, it has 4 La at 2.51 to 2.56 Å and 4 O at 2.93 Å, where O had 4 La at 2.39 to 2.43 Å and 4 O at 2.97 Å. At a charge of −1, it has 4 La at 2.50 to 2.59 Å and 4 O at 2.90 to 2.95 Å, where O had 4 La at 2.39 to 2.43 Å and 4 O at 2.97 Å.", "Much of the conduction-band bottom lies on La, whose 4f levels r²SCAN misplaces, so the defect's levels are less sure than usual.", "HSE06 often makes so wide a gap too narrow, by a few tenths of an eV or, in the widest, by over 2 eV, so levels may lie further from one edge or both than is given, and one just inside the true gap may be missed."]}, "run_times": {"this_property": ["Our DFT code, r²SCAN single point (12 atoms, 36 k-points): 7 s on 4 vCPUs (AMD EPYC).", "Our DFT code, HSE06 single point with band energies (12 atoms, 36 k-points, bands at 2 k-points): 71 s on 16 vCPUs (AMD EPYC).", "Our DFT code, r²SCAN single point with band energies (12 atoms, 90 k-points, bands at 4 k-points): 12 s on 4 vCPUs (AMD EPYC).", "Our DFT code, r²SCAN DFPT Γ-point phonons, permittivity and Born charges with their ground state (12 atoms, 64 k-points, further k-points of its own for the field's response): 41 s on 16 vCPUs (AMD EPYC).", "pydefect, finite-size charge corrections, 10 runs: 2 s each on 4 vCPUs, summing to 20 s.", "Its runs, timed or not, include those on the perfect crystal, and the semilocal search for the defect's structures."]}}